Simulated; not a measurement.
{"formula": "Ce3Hf2ZrP6", "space_group": "C2/m", "property": "relaxed structure and formation energy", "method": {"name": "r²SCAN", "program": "dft", "known_error": "On compounds other than oxides and halides in our tests, it missed measured formation enthalpies by 0.06 eV per atom and volumes by 1.6% on average. Its competing phases and elements may have used any of our builds. Put on one zero, their energies agreed within 0.13 meV per atom in nine of ten, but about one magnetic run in fifty ended in another state."}, "notes": ["A learned potential took the relaxation's first steps, and DFT finished it. No distortion of lower symmetry was looked for, except any that an order of spins or orbitals brings, so the crystal may be unstable against one.", "The values with spin–orbit coupling rest on a further run, with no atom moved and the spins started along c. All the others leave it out.", "The hull is built from a list of measured and predicted phases of these elements, in the same method. Most of those were relaxed by a learned potential and then loosely by DFT, which in a few left the potential's cell as it was.", "In our tests the cohesive energies of 22 transition metals missed by 0.4 eV per atom on average, and a compound carries its elements' errors in proportion.", "The states at the Fermi level are averaged over about 0.1 eV.", "A label such as Ce1 counts that element's sites, in the structure's order.", "Our list of phases has no other structure of this formula, so none was compared.", "r²SCAN leaves the 4f electron of trivalent Ce at the Fermi level, which can make an insulator a metal. A partly filled 4f shell has several states in r²SCAN, and a calculation can end in one that is up to 0.1 eV per atom above the lowest.", "r²SCAN can give a metal moments that are too large, or that the real one lacks, and can choose the wrong order.", "The moment on Ce is the spin alone, without the orbital moment, which opposes the spin and is usually larger."], "caution": "Some of these results are doubtful; see the notes after them.", "structure": {"cell": {"a": 6.729, "b": 11.685, "c": 6.893, "beta": 109.12}, "sites": [["Ce", "2a", 0, 0, 0], ["Ce", "4g", 0, 0.3342, 0], ["Hf", "4h", 0, 0.1669, 0.5], ["Zr", "2d", 0, 0.5, 0.5], ["P", "4i", 0.2382, 0, 0.7221], ["P", "8j", 0.2426, 0.3321, 0.7228]], "relaxed_in": "r²SCAN", "before_relaxation": {"source": "a calculated one from the Alexandria database", "space_group": "C2/m", "cell": {"a": 6.714, "b": 11.634, "c": 6.751, "beta": 109.37}, "sites": [["Ce", "2a", 0, 0, 0], ["Ce", "4g", 0, 0.3341, 0], ["Hf", "4h", 0, 0.1668, 0.5], ["Zr", "2d", 0, 0.5, 0.5], ["P", "4i", 0.2396, 0, 0.7272], ["P", "8j", 0.244, 0.332, 0.728]]}}, "values": {"formation_energy_eV_per_atom": -1.612, "energy_above_hull_meV_per_atom": 11, "cohesive_energy_eV_per_atom": 5.83, "band_gap_eV": 0.0, "states_at_fermi_level_per_eV_per_atom": 0.7, "unenhanced_sommerfeld_coefficient_mJ_per_K2_per_mol_of_atoms": 1.66, "density_g_per_cm3": 6.84, "volume_Å3_per_atom": 21.34, "magnetic_order": "ferromagnetic", "kind_of_order_is_decided_in_this_method": false, "net_moment_μB_per_formula_unit": 2.67, "formation_energy_with_spin_orbit_eV_per_atom": -1.611, "band_gap_with_spin_orbit_eV": 0.0, "states_at_fermi_level_with_spin_orbit_per_eV_per_atom": 0.74, "dimensions_of_bonding": 3, "is_polar": false, "nearest_neighbours_Å": {"Hf–P": 2.66, "Zr–P": 2.69, "Ce–P": 2.87}, "neighbours": {"Ce1": "6 P (2 at 2.87 and 4 at 2.89 Å) and 6 Ce (4 at 3.88 and 2 at 3.90 Å) [CeP₆ octahedron, angles 84 to 96°]", "Ce2": "6 P (2 at 2.87, 2 at 2.88 and 2 at 2.89 Å) and 6 Ce (3 at 3.88 and 3 at 3.90 Å) [CeP₆ octahedron, angles 84 to 96°]", "Hf": "6 P (2 at 2.66 and 4 at 2.67 Å) [HfP₆ octahedron, angles 86 to 93°]", "Zr": "6 P at 2.69 Å [ZrP₆ octahedron, angles 86 to 94°]", "P1": "2 Hf at 2.67 Å, 1 Zr at 2.69 Å and 3 Ce (1 at 2.87 and 2 at 2.88 Å)", "P2": "2 Hf at 2.66 and 2.67 Å, 1 Zr at 2.69 Å and 3 Ce (1 at 2.87 and 2 at 2.89 Å)"}, "shortest_distances_of_other_pairs_Å": {"Hf–Hf": 3.89, "Hf–Zr": 3.89, "Ce–Hf": 3.95, "Ce–Zr": 3.95}, "lowest_mixture_of_other_formulas": [{"formula": "CeP", "space_group": "Fm-3m", "share_of_atoms": 0.5, "formation_energy_eV_per_atom": -1.767, "structure_is_from": "the Materials Project"}, {"formula": "HfZrP2", "space_group": "P6_3mc", "share_of_atoms": 0.333, "formation_energy_eV_per_atom": -1.501, "structure_is_from": "OQMD"}, {"formula": "HfP", "space_group": "P6_3/mmc", "share_of_atoms": 0.167, "formation_energy_eV_per_atom": -1.437, "structure_is_from": "the Materials Project"}], "energy_above_that_mixture_meV_per_atom": 11}, "notes_on_the_results": {"notes": ["Through its 6 P, each Ce shares edges with 6 Ce, 4 Hf and 2 Zr, and corners with 4 Hf and 2 Zr. Through its 6 P, Hf shares edges with 6 Ce, 3 Hf and 3 Zr, and corners with 6 Ce. Through its 6 P, Zr shares edges with 6 Ce and 6 Hf, and corners with 6 Ce.", "The formation energy is relative to fcc Ce, hcp Hf, ω-Zr (lower in r²SCAN than its usual form) and black P (measured enthalpies usually start from red P or else from white P, which lies higher).", "The magnetic order is undecided, since the lowest states are too close to rank with confidence.", "A distortion to a lower symmetry strains the crystal by up to 0.2%, which is averaged out in the structure that is given."]}, "run_times": {"relaxation_and_ground_state": ["The learned potential PET-MAD, first guess at the structure, which DFT may not use (12 atoms): 10 s on 4 vCPUs (AMD EPYC).", "r²SCAN single point, 2 runs (12 atoms): 9 s (135 k-points, light settings) and 35 s (32 k-points, spin-polarised) on 4 vCPUs.", "r²SCAN single point, 16 runs (spin-polarised): from 21 s (24 atoms, 80 k-points, light settings) to 7.6 min (24 atoms, 180 k-points) on 16 vCPUs, summing to 37 min.", "r²SCAN relaxation, with its SCF unconverged, 2 runs (12 atoms, spin-polarised): 2.5 min (180 k-points) and 5.0 min (360 k-points) on 16 vCPUs (Intel Xeon).", "r²SCAN relaxation (12 atoms, 180 k-points, spin-polarised, 7 steps): 11 min on 16 vCPUs (AMD EPYC).", "r²SCAN relaxation (12 atoms, 360 k-points, spin-polarised, 4 steps): 11 min on 32 vCPUs (AMD EPYC).", "r²SCAN single point, 12 runs (spin-polarised): from 38 s (12 atoms, 180 k-points, light settings) to 42 min (24 atoms, 80 k-points, light settings) on 16 vCPUs, summing to 1.9 h.", "r²SCAN single point, with its SCF unconverged (24 atoms, 80 k-points, spin-polarised, light settings): 7.5 min on 16 vCPUs (Intel Xeon).", "r²SCAN relaxation, 4 runs (24 atoms, 90 k-points, spin-polarised): from 3.4 min (4 steps) to 30 min (5 steps) on 16 vCPUs (Intel Xeon), summing to 46 min.", "r²SCAN single point with band energies (12 atoms, 392 k-points, bands at 484 k-points, spin-polarised): 2.7 min on 16 vCPUs (Intel Xeon).", "r²SCAN single point with density of states (12 atoms, 100 k-points, 800-point k-mesh for the density of states, spin-polarised): 31 s on 16 vCPUs (AMD EPYC).", "r²SCAN+SOC single point with density of states (12 atoms, 100 k-points, 800-point k-mesh for the density of states): 5.1 min on 16 vCPUs (Intel Xeon).", "Together these used 68 vCPU-hours."]}}